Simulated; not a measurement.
{"formula": "La2TiP2N6", "space_group": "R-3m", "property": "electric field gradients and quadrupole couplings", "method": {"name": "r²SCAN", "program": "dft", "known_error": "In our tests on 74 crystals, 83 quadrupole couplings of various elements lay typically 10% from the measured ones, and within 25% four times in five, though small ones can be far off."}, "notes": ["The gradients are for atoms at rest. Vzz is the tensor's principal value of largest size. A coupling is the size of eQVzz/h, for the isotope's tabulated quadrupole moment Q (Stone, IAEA, INDC(NDS)-0833, 2021).", "The remaining notes are on the crystal's structure and ground state.", "The gap in r²SCAN is typically 20 to 30% too narrow, by our tests."], "values": {"sites": {"La": {"Vzz_1e21_V_per_m2": 14.1, "asymmetry": 0.0, "isotope": "139La", "quadrupole_coupling_size_MHz": 70.1, "highest_NQR_line_MHz": 15.0}, "Ti": {"Vzz_1e21_V_per_m2": 0.117, "asymmetry": 0.0, "isotope": "49Ti", "quadrupole_coupling_size_MHz": 0.7, "highest_NQR_line_MHz": 0.15}, "P": {"Vzz_1e21_V_per_m2": -2.07, "asymmetry": 0.0}, "N": {"Vzz_1e21_V_per_m2": 1.41, "asymmetry": 0.29, "Vzz_axis": "at 20° to its shortest bond (to P)", "isotope": "14N", "quadrupole_coupling_size_MHz": 0.697, "highest_NQR_line_MHz": 0.573}}}, "structure": {"cell": {"a": 5.511, "c": 15.891}, "sites": [["La", "6c", 0, 0, 0.2294], ["Ti", "3a", 0, 0, 0], ["P", "6c", 0, 0, 0.4345], ["N", "18h", 0.1645, 0.8355, 0.5885]], "relaxed_in": "r²SCAN", "starting_structure": "a calculated one from the Alexandria database"}, "ground_state": {"method": "r²SCAN", "program": "dft", "energy_above_hull_meV_per_atom": 80, "magnetic_order": "none"}, "notes_on_the_results": {"notes": ["By Löwdin's projections, N's p orbital along the axis of Vzz holds 1.39 electrons, and the two across it 1.49 each on average. These counts move charge from anions to cations, so they compare only between sites with like neighbours, and to about 0.03 electron. In our tests an imbalance of under 0.2 electron followed the gradient poorly."]}, "run_times": {"this_property": ["r²SCAN single point with electric field gradients (11 atoms, 320 k-points): 8 s on 4 vCPUs (AMD EPYC).", "r²SCAN single point (11 atoms, 320 k-points): 9 s on 4 vCPUs (AMD EPYC).", "Together these used 68 vCPU-seconds."]}}